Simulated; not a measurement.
{"formula": "C9H4MnN2O4", "space_group": "P2_1/c", "property": "altermagnetism and spin splitting", "method": {"name": "r²SCAN+rVV10", "program": "dft", "known_error": "Its classing of a given order agreed with a second analysis for all 137 antiferromagnets in our tests, so it is as sure as the calculated order and structure."}, "notes": ["The remaining notes are on the crystal's structure and ground state.", "Without a U, the gap in r²SCAN+rVV10 of a compound with moments on an open d shell can be several times too narrow.", "r²SCAN+rVV10 can choose the wrong magnetic order, or give one to a crystal that really has none."], "caution": "Some of these results are doubtful; see the notes after them.", "values": {"is_altermagnet": false, "largest_spin_moment_within_a_sphere_μB": 4.06, "best_other_order_less_best_altermagnet_meV_per_magnetic_atom": -0.3}, "structure": {"cell": {"a": 10.19, "b": 5.897, "c": 15.686, "beta": 122.75}, "sites": [["Mn", "4e", 0.0777, 0.2149, 0.3335], ["C", "4e", 0.142, 0.6034, 0.4787], ["C", "4e", 0.1853, 0.0726, 0.7017], ["C", "4e", 0.2506, 0.6381, 0.8086], ["C", "4e", 0.3463, 0.015, 0.7879], ["C", "4e", 0.3582, 0.0822, 0.0458], ["C", "4e", 0.3756, 0.689, 0.3431], ["C", "4e", 0.3882, 0.6183, 0.6026], ["C", "4e", 0.4649, 0.1696, 0.8135], ["C", "4e", 0.4765, 0.2386, 0.0735], ["O", "4e", 0.0763, 0.4165, 0.2212], ["O", "4e", 0.1386, 0.6347, 0.7162], ["O", "4e", 0.1607, 0.1098, 0.6168], ["O", "4e", 0.263, 0.4969, 0.8732], ["N", "4e", 0.2019, 0.0856, 0.9679], ["N", "4e", 0.2483, 0.7307, 0.5572], ["H", "4e", 0.0216, 0.6556, 0.4312], ["H", "4e", 0.2249, 0.6176, 0.0791], ["H", "4e", 0.4421, 0.1756, 0.2703], ["H", "4e", 0.4539, 0.1038, 0.5327]], "relaxed_in": "r²SCAN+rVV10", "starting_structure": "a measured one from the Crystallography Open Database"}, "ground_state": {"method": "r²SCAN+rVV10", "program": "dft", "energy_above_hull_meV_per_atom": 172, "magnetic_order": "antiferromagnetic"}, "notes_on_the_results": {"notes": ["In the calculated order, spins are opposed in all of the Mn–Mn pairs at 3.68 Å. The real crystal's pattern can be another.", "It isn't an altermagnet, since an inversion takes one spin's atoms to the other's, which makes the two spins' bands the same at every k-point. Of the orders that were searched, the best altermagnet lies within 0.5 meV per Mn of it, which is too close to rank. That compares the best order of each sort on the structure and k-points of the search's rougher runs, and so leaves out what each gains by relaxing. The two oppose about the same shares of the near pairs of spins, so a list of orders by those shares may show them as one."]}}